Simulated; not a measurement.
{"formula": "PbLu2Br2", "space_group": "R-3m", "property": "effective masses", "method": {"name": "r²SCAN+rVV10 without spin–orbit coupling or phonons, as the bare bands' conductivity masses, averaged over each edge's carriers at 300 K", "program": "The DFT code and BoltzTraP2 26.3.1", "known_error": "In our tests on two lead chalcogenides, of whose gaps spin–orbit coupling takes much, masses without it were about four times the measured ones or more."}, "notes": ["A carrier's mass is the harmonic mean over directions.", "The distance to the next band is the least at one k-point, among the states within 0.1 eV of the edge.", "Spin–orbit coupling splits a degenerate valence top, and can make the holes' density-of-states mass lighter.", "Coordinates of k are in the reciprocal axes of the conventional cell.", "The remaining notes are on the crystal's structure and ground state.", "Without spin–orbit coupling, the gap in r²SCAN+rVV10 of a compound of Pb, Bi or Po can be far wider than the real one, as it is in PbTe and Bi₂Te₃.", "With spin–orbit coupling a gap in r²SCAN+rVV10 is usually too narrow, so it needn't be nearer the real one than the gap without."], "caution": "Some of these results are doubtful; see the notes after them.", "structure": {"cell": {"a": 4.203, "c": 29.17}, "sites": [["Lu", "6c", 0, 0, 0.3913], ["Pb", "3a", 0, 0, 0], ["Br", "6c", 0, 0, 0.2189]], "relaxed_in": "r²SCAN+rVV10", "starting_structure": "a guess, made by putting other elements into a structure that a learned potential had relaxed, and scaling its cell"}, "values": {"electron_mass_mₑ": 0.35, "electron_masses_by_direction_mₑ": {"in the ab plane": 0.24, "along c": 2.8}, "electron_density_of_states_mass_mₑ": 1.5, "effective_density_of_conduction_states_at_300_K_per_cm3": 4.4e+19, "conduction_bottom_at": "zone-boundary point k = (0, 0.5, 1)", "distance_to_the_next_conduction_band_eV": 1.41, "hole_mass_mₑ": 0.69, "hole_masses_by_direction_mₑ": {"in the ab plane": 0.47, "along c": 12}, "hole_density_of_states_mass_mₑ": 1.7, "effective_density_of_valence_states_at_300_K_per_cm3": 5.7e+19, "valence_top_at": "Γ", "distance_to_the_next_valence_band_eV": 0.0}, "ground_state": {"method": "r²SCAN+rVV10", "program": "dft", "energy_above_hull_meV_per_atom": 79, "magnetic_order": "none"}, "notes_on_the_results": {"notes": ["Spin–orbit coupling, which is left out, takes much of HSE06's gap, so the real masses may be far from these, and even several times lighter.", "Two bands meet at the valence top, to within 5 meV.", "With spin–orbit coupling HSE06 leaves little or no gap, so the real crystal may be a semimetal without these band edges.", "The remaining notes are on the crystal's structure and ground state.", "Spin–orbit coupling takes the ground state's density of states at the Fermi level from 0.00 to 0.09 per eV per atom."]}, "run_times": {"this_property": ["r²SCAN+rVV10 single point with band energies, 2 runs (5 atoms, 200 k-points): 7 s (bands at 49 k-points) and 16 s (bands at 184 k-points) on 4 vCPUs (Intel Xeon).", "r²SCAN+rVV10 single point with band energies, 4 runs (5 atoms, 200 k-points): from 8 s (bands at 253 k-points) to 13 s (bands at 254 k-points) on 16 vCPUs (Intel Xeon), summing to 41 s.", "BoltzTraP2, band interpolation and Boltzmann transport (5 atoms, 3 bands, 700 irreducible k-points): 48 s on 4 vCPUs (AMD EPYC).", "Together these used 16 vCPU-minutes."]}}